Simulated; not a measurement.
{"formula": "Ba2ZnF6", "space_group": "P2_1/c", "property": "band gap under pressure", "method": {"name": "r²SCAN, from cells of slightly less and more volume with the shape and atoms relaxed, at 0 K", "program": "dft", "known_error": "In our tests of r²SCAN on nine mostly stiff crystals without moments, the gap's dE/d ln V was on average 1.0 eV from the measured one and its dE/dP 7 meV per GPa, though a soft crystal's error per GPa can be many times that."}, "notes": ["The remaining notes are on the crystal's structure and ground state.", "The gap of a halide in r²SCAN is typically 25 to 35% too narrow, by our tests."], "caution": "The crystal's structure or ground state is in some doubt; see the notes after the results.", "structure": {"cell": {"a": 5.506, "b": 6.912, "c": 9.423, "beta": 121.16}, "sites": [["Ba", "4e", 0.2837, 0.0974, 0.7356], ["Zn", "2a", 0, 0, 0], ["F", "4e", 0.1484, 0.0366, 0.2415], ["F", "4e", 0.1956, 0.7296, 0.057], ["F", "4e", 0.3483, 0.1436, 0.0388]], "relaxed_in": "r²SCAN", "starting_structure": "a calculated one from the Alexandria database"}, "values": {"gap_slope_with_pressure_meV_per_GPa": 82.0, "gap_slope_with_log_volume_eV": -2.86, "least_direct_gap_slope_with_log_volume_eV": -2.86, "hydrostatic_bulk_modulus_GPa": 34.9}, "ground_state": {"method": "r²SCAN", "program": "dft", "energy_above_hull_meV_per_atom": 41, "band_gap_eV": 6.16, "magnetic_order": "none"}, "notes_on_the_results": {"notes": ["With 2% less and more volume (steps of 0.02 in ln V), and the shape and atoms relaxed, the pressure changes by +0.75 and −0.64 GPa, which is a bulk modulus of 34.9 GPa. Each 1% of volume changes a by 0.73%, b by 0.01% and c by 0.52%, and the angles too.", "The r²SCAN gap changes by +60 meV when squeezed and by −54 meV when stretched, so dE/d ln V is −2.86 eV and dE/dP is 82.0 meV per GPa.", "The gap stays direct, so the least direct gap has nearly the same slope.", "The remaining notes are on the crystal's structure and ground state.", "The crystal lies 41 meV per atom above another structure of this formula, one built by analogy with a form of Ba₂CuF₆, in space group Cmce.", "Another structure of this formula, one from the Materials Project in space group I4/mmm, lies 36 meV per atom below the crystal."]}, "run_times": {"this_property": ["r²SCAN relaxation in a fixed cell, 9 runs (18 atoms, 126 k-points): from 13 s (2 steps) to 32 s (4 steps) on 16 vCPUs, summing to 3.0 min.", "r²SCAN single point with band energies, 3 runs (18 atoms, 36 k-points): from 8 s (bands at 59 k-points) to 12 s (bands at 55 k-points) on 16 vCPUs (Intel Xeon), summing to 31 s.", "Together these used 57 vCPU-minutes."]}}